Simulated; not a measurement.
{"formula": "Zr5Co2Au", "space_group": "I4/mcm", "property": "electric field gradients and quadrupole couplings", "method": {"name": "r²SCAN", "program": "dft", "known_error": "These runs use the DFT code's usual PAW data, as the ground state did."}, "notes": ["The gradients are for atoms at rest. Vzz is the tensor's principal value of largest size. A coupling is the size of eQVzz/h, for the isotope's tabulated quadrupole moment Q (Stone, IAEA, INDC(NDS)-0833, 2021). A site's number counts its element's sites in the structure's order.", "Spin–orbit coupling is left out, which can move the gradients at and beside Au. In our tests it moved some heavy elements' by next to nothing, and Bi's in Bi₂Se₃ by over half.", "The gradients are those of the magnetic state, whose order, uneven filling of the orbitals or slight distortion can give a site a gradient or an asymmetry that the structure's symmetry forbids. Where it makes a site's atoms differ, the largest is given. An NQR line leaves out the hyperfine field of that order, which would split it.", "The remaining notes are on the crystal's structure and ground state.", "r²SCAN puts the magnetic metals Cr, Fe and Co too low in energy beside many of their compounds, so one that has been made can seem unstable, most of all where that element is among its competing phases."], "caution": "Some of these results are doubtful; see the notes after them.", "values": {"sites": {"Zr1": {"Vzz_1e21_V_per_m2": 7.56, "asymmetry": 0.0, "isotope": "91Zr", "quadrupole_coupling_size_MHz": 32.2, "highest_NQR_line_MHz": 9.65}, "Zr2": {"Vzz_1e21_V_per_m2": 4.03, "asymmetry": 0.08, "isotope": "91Zr", "quadrupole_coupling_size_MHz": 17.1, "highest_NQR_line_MHz": 5.14}, "Co": {"Vzz_1e21_V_per_m2": 2.84, "asymmetry": 0.87, "isotope": "59Co", "quadrupole_coupling_size_MHz": 28.9, "highest_NQR_line_MHz": 5.68}, "Au": {"Vzz_1e21_V_per_m2": 4.2, "asymmetry": 0.0, "Vzz_axis": "along c (towards a neighbouring Zr)", "isotope": "197Au", "quadrupole_coupling_size_MHz": 55.6, "highest_NQR_line_MHz": 27.8}}}, "structure": {"cell": {"a": 7.278, "c": 11.464}, "sites": [["Zr", "4c", 0, 0, 0], ["Zr", "16l", 0.1552, 0.6552, 0.1397], ["Co", "8h", 0.3701, 0.8701, 0], ["Au", "4a", 0, 0, 0.25]], "relaxed_in": "r²SCAN", "starting_structure": "a calculated one from the Alexandria database"}, "ground_state": {"method": "r²SCAN", "program": "dft", "energy_above_hull_meV_per_atom": 68, "magnetic_order": "antiferromagnetic", "kind_of_order_is_decided_in_this_method": false}, "notes_on_the_results": {"notes": ["By Löwdin's projections in the DFT code, Au's d orbitals hold 9.49 electrons, and dxy + dx²−y² − (dxz + dyz)/2 − dz² is +0.05, with z along the axis of Vzz. These counts move charge from anions to cations, so they compare only between sites with like neighbours, and to about 0.03 electron. A positive imbalance makes Vzz more positive, but uneven p orbitals, which aren't counted, often outweigh it.", "The gradient at Au is less sure than the known error says. Those of linear gold(I) were 11 to 38% too small, and those of square-planar gold(III) up to 1.9 mm/s off, most of all where the measured one is near zero.", "At Zr1, Zr2 and Co, a coarser mesh of k-points may change the gradient by up to a quarter, or by 0.04 × 10²¹ V/m² where it is small.", "Where the asymmetry is near 1, Vzz's sign and axis say little.", "The remaining notes are on the crystal's structure and ground state.", "The magnetic order is undecided, since the lowest states are too close to rank with confidence. DFT often gives a metal weak moments that the real one lacks, so this one's may not be real."]}, "run_times": {"this_property": ["r²SCAN single point with electric field gradients (32 atoms, 150 k-points, spin-polarised): 6.3 min on 16 vCPUs (Intel Xeon).", "r²SCAN single point with electric field gradients on a coarser k-mesh as a check (32 atoms, 96 k-points, spin-polarised): 2.4 min on 16 vCPUs (Intel Xeon).", "r²SCAN single point (32 atoms, 150 k-points, spin-polarised): 1.7 min on 16 vCPUs (AMD EPYC).", "Together these used 2.8 vCPU-hours."]}}